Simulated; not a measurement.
{"formula": "RbCaScBr6", "space_group": "P-31c", "property": "effective masses", "method": {"name": "r²SCAN+rVV10 without spin–orbit coupling or phonons, as the bare bands' conductivity masses, averaged over each edge's carriers at 300 K", "program": "The DFT code and BoltzTraP2 26.3.1"}, "notes": ["A carrier's mass is the harmonic mean over directions.", "The distance to the next band is the least at one k-point, among the states within 0.1 eV of the edge.", "A density-of-states mass gives the effective density of states at 300 K, and can lie under the conductivity mass where a band isn't parabolic.", "The remaining notes are on the crystal's structure and ground state.", "The gap of a halide in r²SCAN+rVV10 is typically 25 to 35% too narrow, by our tests."], "caution": "Some of these results are doubtful; see the notes after them.", "values": {"electron_mass_mₑ": 32, "electron_masses_by_direction_mₑ": {"in the ab plane": 33, "along c": 30}, "electron_density_of_states_mass_mₑ": 26, "effective_density_of_conduction_states_at_300_K_per_cm3": 3.4e+21, "conduction_bottom_at": "Γ", "distance_to_the_next_conduction_band_eV": 0.0, "hole_mass_mₑ": 6.5, "hole_masses_by_direction_mₑ": {"in the ab plane": 11, "along c": 3.5}, "hole_density_of_states_mass_mₑ": 12, "effective_density_of_valence_states_at_300_K_per_cm3": 9.9e+20, "valence_top_at": "M", "distance_to_the_next_valence_band_eV": 0.0}, "structure": {"cell": {"a": 7.219, "c": 14.288}, "sites": [["Rb", "2b", 0, 0, 0], ["Ca", "2c", "1/3", "2/3", 0.25], ["Sc", "2d", "2/3", "1/3", 0.25], ["Br", "12i", 0.0228, 0.3848, 0.6401]], "relaxed_in": "r²SCAN+rVV10", "starting_structure": "a calculated one from the Alexandria database"}, "ground_state": {"method": "r²SCAN+rVV10", "program": "dft", "energy_above_hull_meV_per_atom": 23, "magnetic_order": "none"}, "notes_on_the_results": {"notes": ["The conduction band comes within 0.02 eV of its bottom at M too.", "With spin–orbit coupling the valence top is at Γ, so the holes' masses may differ from these."], "on_the_method": {"known_error": "We have no test on bands as narrow as its electrons' and holes', whose masses depend strongly on the functional, and whose real carriers often hop as small polarons."}}, "run_times": {"this_property": ["r²SCAN+rVV10 single point with band energies, 5 runs (18 atoms, 32 k-points): from 7 s (bands at 17 k-points) to 2.9 min (bands at 320 k-points) on 16 vCPUs (Intel Xeon), summing to 4.4 min.", "r²SCAN+rVV10 single point with band energies (18 atoms, 32 k-points, bands at 1 k-point): 7 s on 4 vCPUs (AMD EPYC).", "BoltzTraP2, band interpolation and Boltzmann transport (18 atoms, 18 bands, 204 irreducible k-points): 5 s on 4 vCPUs (AMD EPYC).", "Together these used 71 vCPU-minutes."]}}